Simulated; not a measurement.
{"formula": "BaSr2As2", "space_group": "P-3m1", "property": "band gap", "method": {"name": "HSE06, without phonons or spin–orbit coupling, but for the values that name the coupling", "program": "dft", "known_error": "In our tests on 150 semiconductors to which it gave 1 to 4 eV, HSE06 missed the measured gap by 0.3 eV on average, and was up to about 1 eV too narrow in ionic ones."}, "structure": {"cell": {"a": 5.116, "c": 7.905}, "sites": [["Ba", "1a", 0, 0, 0], ["Sr", "2d", "1/3", "2/3", 0.3496], ["As", "2d", "1/3", "2/3", 0.7591]], "relaxed_in": "r²SCAN+rVV10", "starting_structure": "a calculated one from the Alexandria database"}, "values": {"band_gap_eV": 2.03, "gap_type": "indirect", "valence_top_at": "Γ", "conduction_bottom_at": "M", "least_direct_gap_eV": 2.15, "least_direct_gap_at": "M", "band_gap_with_spin_orbit_eV": 2.02}, "ground_state": {"method": "r²SCAN+rVV10", "program": "dft", "energy_above_hull_meV_per_atom": 2, "band_gap_eV": 1.7, "magnetic_order": "none"}, "notes_on_the_results": {"notes": ["The gap with spin–orbit coupling is HSE06's, less the 0.01 eV that the coupling takes from the gap in r²SCAN on this structure."]}, "run_times": {"this_property": ["HSE06 single point with band energies (5 atoms, 75 k-points, bands at 6 k-points): 15 s on 16 vCPUs (AMD EPYC).", "r²SCAN single point, 2 runs (5 atoms): 7 s (75 k-points) and 9 s (288 k-points) on 4 vCPUs (AMD EPYC).", "r²SCAN single point with band energies, 4 runs (5 atoms, 75 k-points): from 8 s (bands at 21 k-points) to 12 s (bands at 61 k-points) on 4 vCPUs (AMD EPYC), summing to 38 s.", "r²SCAN+SOC single point with band energies (5 atoms, 75 k-points, with a search for the band edges over many further k-points): 9 s on 16 vCPUs (AMD EPYC).", "Together these used 10 vCPU-minutes.", "Of these, the runs added for a study of the band edges with spin–orbit coupling (methods run: r²SCAN, r²SCAN+SOC) used 6.0 vCPU-minutes.", "A calculation may also rest on runs that weren't added for it."]}}